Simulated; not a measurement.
{"formula": "La2CrO5", "space_group": "Pnma", "property": "electric field gradients and quadrupole couplings", "method": {"name": "r²SCAN+U (U = 1 eV on Cr)", "program": "dft", "known_error": "In our tests on 74 crystals, none a known magnet or with a U, 83 quadrupole couplings lay typically 10% from the measured ones, but small ones can be far off, and in four salts with nearly degenerate d orbitals Fe's Mössbauer splittings were mostly 1.6 to 3 times too large."}, "notes": ["The gradients are for atoms at rest. Vzz is the tensor's principal value of largest size. A coupling is the size of eQVzz/h, for the isotope's tabulated quadrupole moment Q (Stone, IAEA, INDC(NDS)-0833, 2021). A site's number counts its element's sites in the structure's order.", "The gradients are those of the magnetic state, whose order, uneven filling of the orbitals or slight distortion can give a site a gradient or an asymmetry that the structure's symmetry forbids. Where it makes a site's atoms differ, the largest is given. An NQR line leaves out the hyperfine field of that order, which would split it.", "The remaining notes are on the crystal's structure and ground state.", "In our tests on oxides, the gap in r²SCAN with a U missed measured ones by 0.5 eV on average, and was about as often too wide as too narrow.", "r²SCAN+U can choose the wrong magnetic order, or give one to a crystal that really has none."], "caution": "Some of these results are doubtful; see the notes after them.", "structure": {"cell": {"a": 10.919, "b": 4.013, "c": 11.043}, "sites": [["La", "4c", 0.0875, 0.25, 0.2135], ["La", "4c", 0.1382, 0.25, 0.5597], ["Cr", "4c", 0.1991, 0.25, 0.8676], ["O", "4c", 0.0475, 0.25, 0.8199], ["O", "4c", 0.2273, 0.25, 0.0285], ["O", "4c", 0.2654, 0.25, 0.3707], ["O", "4c", 0.2929, 0.25, 0.733], ["O", "4c", 0.4885, 0.25, 0.0998]], "relaxed_in": "r²SCAN+U (U = 1 eV on Cr)", "starting_structure": "a calculated one from the Alexandria database"}, "values": {"sites": {"La1": {"Vzz_1e21_V_per_m2": 16.2, "asymmetry": 0.24, "Vzz_axis": "at 57° to its shortest bond (to O)", "isotope": "139La", "quadrupole_coupling_size_MHz": 80.8, "highest_NQR_line_MHz": 17.2}, "La2": {"Vzz_1e21_V_per_m2": 11.4, "asymmetry": 0.01, "Vzz_axis": "at 58° to its shortest bond (to O)", "isotope": "139La", "quadrupole_coupling_size_MHz": 56.6, "highest_NQR_line_MHz": 12.1}, "Cr": {"Vzz_1e21_V_per_m2": 7.37, "asymmetry": 0.58, "isotope": "53Cr", "quadrupole_coupling_size_MHz": 26.7, "highest_NQR_line_MHz": 14.1}, "O1": {"Vzz_1e21_V_per_m2": -6.51, "asymmetry": 0.3, "isotope": "17O", "quadrupole_coupling_size_MHz": 4.03, "highest_NQR_line_MHz": 1.19}, "O2": {"Vzz_1e21_V_per_m2": -5.75, "asymmetry": 0.63, "isotope": "17O", "quadrupole_coupling_size_MHz": 3.56, "highest_NQR_line_MHz": 1.0}, "O3": {"Vzz_1e21_V_per_m2": 6.51, "asymmetry": 0.98, "isotope": "17O", "quadrupole_coupling_size_MHz": 4.03, "highest_NQR_line_MHz": 1.07}, "O4": {"Vzz_1e21_V_per_m2": -6.03, "asymmetry": 0.63, "isotope": "17O", "quadrupole_coupling_size_MHz": 3.73, "highest_NQR_line_MHz": 1.05}, "O5": {"Vzz_1e21_V_per_m2": 1.01, "asymmetry": 0.73, "isotope": "17O", "quadrupole_coupling_size_MHz": 0.626, "highest_NQR_line_MHz": 0.173}}}, "ground_state": {"method": "r²SCAN+U", "program": "dft", "energy_above_hull_meV_per_atom": 41, "magnetic_order": "antiferromagnetic"}, "notes_on_the_results": {"notes": ["Where the asymmetry is near 1, Vzz's sign and axis say little.", "The remaining notes are on the crystal's structure and ground state.", "The electrons with a U may settle in several states, and this is the lowest that a search found in this cell."]}, "run_times": {"this_property": ["r²SCAN+U single point with electric field gradients (32 atoms, 90 k-points, spin-polarised): 77 s on 16 vCPUs (AMD EPYC)."]}}